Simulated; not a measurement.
{"formula": "Sr6PuO8", "space_group": "Fm-3m", "property": "magnetic ground state among collinear orders", "method": {"name": "r²SCAN+U (U = 1 eV on Pu)", "program": "dft", "known_error": "Our tests don't give its error for the magnetic order of a compound of Np or Pu, and it can choose the wrong order, or give one to a crystal that really has none."}, "notes": ["The moments are spins alone, and a site's is that within a sphere whose radius is about 0.4 of its atom's shortest bond.", "The values with spin–orbit coupling rest on a further run, with no atom moved and the spins started along c. All the others leave it out. A small change in an actinide's spin doesn't show that the coupling matters little.", "The moments on plutonium are the spins alone, without the orbital moment, which opposes the spin and is usually as large or larger. The real moments on plutonium, and their order, may be quite different, or they may vanish.", "With spin–orbit coupling a gap in r²SCAN+U is usually too narrow, so it needn't be nearer the real one than the gap without."], "caution": "Some of these results are doubtful; see the notes after them.", "structure": {"cell": {"a": 10.266}, "sites": [["Sr", "24d", 0, 0.25, 0.25], ["Pu", "4a", 0, 0, 0], ["O", "8c", 0.25, 0.25, 0.25], ["O", "24e", 0.2189, 0, 0]], "relaxed_in": "r²SCAN+U (U = 1 eV on Pu)", "starting_structure": "a calculated one from the Alexandria database"}, "values": {"magnetic_order": "ferromagnetic", "kind_of_order_is_decided_in_this_method": false, "net_moment_μB_per_formula_unit": 4.0, "magnetisation_T": 0.17, "site_moments_μB": {"Pu": 3.58}, "with_spin_orbit": {"sizes_of_spin_moments_μB": {"Pu": 3.4}, "net_spin_moment_μB_per_formula_unit": 3.85}, "without_it_on_the_same_k_points": {"sizes_of_spin_moments_μB": {"Pu": 3.58}, "net_spin_moment_μB_per_formula_unit": 4.0}, "list_of_orders": [{"order": "spins opposed in half of the Pu–Pu pairs at 7.26 Å", "energy_meV_per_magnetic_atom": -0.1}, {"order": "parallel spins", "energy_meV_per_magnetic_atom": 0}, {"order": "spins opposed in 2/3 of the Pu–Pu pairs at 7.26 Å", "energy_meV_per_magnetic_atom": 0.5}]}, "ground_state": {"method": "r²SCAN+U", "program": "dft", "energy_above_hull_meV_per_atom": 37}, "notes_on_the_results": {"notes": ["By their coarse meshes of k-points, the list's energies can be several meV off.", "The magnetic order is undecided, since the lowest states are too close to rank with confidence. One of them has opposed spins and no net moment, and the values are for another. The spins lie 7.3 Å or more apart and hardly couple, so they would be paramagnetic at all but the lowest temperatures.", "This is the lowest state found from three collinear starts. The list's distances and energies, per Pu, are from rougher runs with fewer k-points, on the structure relaxed from parallel spins. With the full k-points, and relaxed only where that promised a gain, the best other state lies 0.1 meV per Pu higher. The gap depends on the order: in r²SCAN+U and on the same k-points, another state, with opposed spins and no net moment, has a gap that is 0.07 eV wider.", "The electrons with a U may settle in several states, and this is the lowest that a search found in this cell. The orbitals with a U have less symmetry than the starting structure, and the atoms were free to follow. A run that starts from free atoms' orbitals, with high parallel spins, ends instead in another insulating state. That lies 3 meV per atom above the lowest state that a search of the orbitals finds, with both on a starting guess that a learned potential had relaxed and DFT hadn't."]}}